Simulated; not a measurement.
{"formula": "Y5Al3C4", "space_group": "P4/mbm", "property": "barrier to an atom's migration", "of": {"atom": "C", "mechanism": "vacancy", "path": "the easiest that leads in all three directions"}, "method": {"name": "r²SCAN in a supercell, on paths from nudged elastic bands in the learned potential PET-MAD", "program": "The DFT code, with UPET 0.3.1 and ASE 3.30 for the paths", "known_error": ""}, "notes": ["The barrier is the least energy, above the lowest form of one isolated vacancy, at which the hops that were found join into one network in three directions. The energy to make the vacancy, its binding to other defects, and zero-point motion are left out.", "The supercell has 72 atoms and repeats every 10.5 Å, with the crystal's lattice held. The vacancy is neutral, since the crystal is a metal.", "The potential's own figures and the size corrections come from structures that the learned potential PET-MAD relaxed and DFT didn't. The potential was trained on r²SCAN.", "Each energy has its own size correction, for the strain between the defect and its periodic copies, which the potential finds in a cell of 288 atoms.", "An element's sites are numbered in the order in which the structure lists them.", "The search follows a limited number of forms and hops, and can miss a lower path.", "Fixed settings of the search for hops, unless a run says otherwise: BFGS relaxes the defect's forms to 0.015 eV/Å or for 150 steps, whichever comes first. Each hop is first relaxed halfway along, in up to 5 of the roomiest ways past the atoms in between. Only hops that may bear on a barrier, and a few more, get a band, by one of those ways. Another way gets one only if its middle lies below that band's top, so a lower way can be missed. A band starts with 5 to 9 images between its ends, and has springs of 1 eV/Å² and the improved tangent. FIRE moves it to 0.3 eV/Å or for 25 steps, and then, with its top image climbing and looser limits for the others, to 0.04 eV/Å or for 80 steps. A band that passes a resting place is split there. A top image that hasn't settled is then moved on its own, by BFGS. A hop is given up if its ends relax to other places, if over 0.12 eV/Å is left on its top image, or if an atom jumps over 2.2 Å between images. In a larger cell BFGS relaxes each form and saddle to 0.01 eV/Å or for 110 steps, with a saddle kept from moving along its unstable mode, or along its band if none is found. It counts as lost there if its fastest atom's distance to one of its 4 nearest neighbours changes by over 0.3 Å. Any band still running 120 minutes into the search is stopped, and so is any relaxation at 180 minutes.", "Fixed settings of the denser bands in PET-MAD: up to 12 hops that still have no saddle, and may decide the easiest path or the barrier that was asked for, get such bands from two starts, and keep the lower. Those have 7 to 35 images between their ends, whatever number the run has set, and springs of 5 eV/Å². FIRE moves them whole for up to 250 steps, and only then do their top images climb, by BFGS. They are given up 220 minutes into the search, and in this potential the search's other two limits on time are 180 minutes longer than usual.", "Fixed settings of DFT's correction of a hop: it takes up to 10 quasi-Newton steps, which start from the potential's force constants and move no atom over 0.2 Å. They end once the next is predicted to change the energy by under 0.02 eV, or 0.06 after the last that is allowed, and that change is added. A saddle whose first forces reach 0.15 eV/Å (rms) is also tested by a step off it, if any step is left."], "caution": "Some of these results are doubtful; see the notes after them.", "values": {"barrier_in_all_three_directions_eV": 3.65, "hops_calculated_in_DFT": [{"between": "C2 and C1", "length_Å": 3.61, "saddle_above_the_lowest_form_eV": 3.29}, {"between": "C2 and C1", "length_Å": 3.68, "saddle_above_the_lowest_form_eV": 3.65}], "neighbours_of_the_moving_atom": {"at_the_limiting_saddle": "3 Y at 2.17 to 2.36 Å and 1 Al at 2.26 Å", "nearest_other_atom_there": "C at 2.92 Å", "nearest_Y_there_had_they_not_moved": "1.77 to 2.55 Å", "nearest_Y_when_it_is_on_its_lattice_site": "4 at 2.50 to 2.70 Å"}, "size_correction_in_the_barrier_eV": -0.02, "by_the_learned_potential_alone": {"barrier_in_all_three_directions_eV": 3.56, "energies_along_the_limiting_hop_without_size_correction_eV": [0.0, 0.5, 1.77, 2.85, 3.39, 3.58, 2.62, 0.86, 0.21], "limiting_hop_bows_by_Å": 0.3}}, "structure": {"cell": {"a": 10.904, "c": 3.514}, "sites": [["Y", "2c", 0, 0.5, 0.5], ["Y", "8i", 0.0504, 0.2293, 0], ["Al", "2b", 0, 0, 0.5], ["Al", "4h", 0.2043, 0.7043, 0.5], ["C", "4g", 0.1329, 0.6329, 0], ["C", "4h", 0.3378, 0.8378, 0.5]], "relaxed_in": "r²SCAN", "starting_structure": "a calculated one from the Materials Project"}, "ground_state": {"method": "r²SCAN", "program": "dft", "energy_above_hull_meV_per_atom": 10, "magnetic_order": "none"}, "notes_on_the_results": {"notes": ["As the potential relaxes it, without DFT, the vacancy is lowest at C2. It is 0.21 eV higher at C1.", "On the potential's vacancy and saddle, r²SCAN found forces of 0.12 eV/Å (rms). Relaxing them in r²SCAN moved atoms by up to 0.14 Å. That took 1 step for the vacancy and 1 step for the saddle.", "Of 6 candidate hops, the potential has a finished band for each. With no correction for the cell's size, it has the limiting hop's top at 3.58 eV. The lowest hops that this calculation left to the potential are one from C1 to C1, of 3.51 Å along c, with its top at 2.77 eV; one from C1 to C1, of 4.10 Å along ⟨110⟩, at 3.48 eV; one from C2 to C2, of 3.51 Å along c, at 3.87 eV.", "The easiest path, which crosses the crystal along c, takes 2.85 eV, by a calculation that rests partly on structures which only the potential relaxed.", "The potential's own barrier is rough, as any over 3 eV is, since a potential learns few cells that are so squeezed.", "In the supercell the potential has 2.77 eV for the saddle that limits its own easiest path, and on the same structures, with no atom moved, a second potential, PET-OMat, has 2.40 eV."]}, "run_times": {"this_property": ["The learned potential PET-MAD, relaxations and nudged elastic bands for a vacancy's hops, then single points of the smaller cell in PET-OMat (71 atoms, at least 6 paths, minima and saddles relaxed again with 287 atoms): 73 min on 16 vCPUs (AMD EPYC).", "The learned potential PET-MAD, finite-difference Hessian to precondition DFT's steps, 3 runs (71 atoms): 54 to 81 s each on 4 vCPUs (AMD EPYC), summing to 3.6 min.", "r²SCAN single point, 6 runs (71 atoms, 54 k-points): 52 s to 2.0 min each on 16 vCPUs (AMD EPYC), summing to 8.5 min.", "Together these used 22 vCPU-hours."]}}